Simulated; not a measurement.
{"formula": "KBaGaF6", "space_group": "P312", "property": "effective masses", "method": {"name": "r²SCAN without spin–orbit coupling or phonons, as the bare bands' conductivity masses, averaged over each edge's carriers at 300 K", "program": "The DFT code and BoltzTraP2 26.3.1", "known_error": "We have no test on bands as narrow as its holes', whose masses depend strongly on the functional, and whose real carriers often hop as small polarons, while in our tests the electrons' masses of 12 semiconductors were 8% off HSE06's."}, "notes": ["A carrier's mass is the harmonic mean over directions.", "The distance to the next band is the least at one k-point, among the states within 0.1 eV of the edge.", "A density-of-states mass gives the effective density of states at 300 K, and can lie under the conductivity mass where a band isn't parabolic.", "The remaining notes are on the crystal's structure and ground state.", "The gap of a halide in r²SCAN is typically 25 to 35% too narrow, by our tests."], "values": {"electron_mass_mₑ": 0.56, "electron_masses_by_direction_mₑ": {"in the ab plane": 0.57, "along c": 0.56}, "electron_density_of_states_mass_mₑ": 0.56, "effective_density_of_conduction_states_at_300_K_per_cm3": 1e+19, "conduction_bottom_at": "Γ", "distance_to_the_next_conduction_band_eV": 1.71, "hole_mass_mₑ": 20, "hole_masses_by_direction_mₑ": {"in the ab plane": 32, "along c": 11}, "hole_density_of_states_mass_mₑ": 17, "effective_density_of_valence_states_at_300_K_per_cm3": 1.7e+21, "valence_top_at": "Γ", "distance_to_the_next_valence_band_eV": 0.0}, "structure": {"cell": {"a": 5.949, "c": 5.185}, "sites": [["K", "1a", 0, 0, 0], ["Ba", "1d", "1/3", "2/3", 0.5], ["Ga", "1e", "2/3", "1/3", 0], ["F", "6l", 0.413, 0.0631, 0.7887]], "relaxed_in": "r²SCAN", "starting_structure": "a calculated one from the Alexandria database"}, "ground_state": {"method": "r²SCAN", "program": "dft", "energy_above_hull_meV_per_atom": 72, "magnetic_order": "none"}, "run_times": {"this_property": ["r²SCAN single point with band energies, 3 runs (9 atoms, 80 k-points): from 13 s (bands at 52 k-points) to 21 s (bands at 37 k-points) on 4 vCPUs (Intel Xeon), summing to 53 s.", "r²SCAN single point with band energies, 2 runs (9 atoms, 80 k-points, bands at 320 k-points): 7 to 20 s each on 16 vCPUs (Intel Xeon).", "BoltzTraP2, band interpolation and Boltzmann transport (9 atoms, 7 bands, 138 irreducible k-points): 6 s on 4 vCPUs (Intel Xeon).", "Together these used 11 vCPU-minutes."]}}